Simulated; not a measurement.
{"series": "Core levels after a step on several surfaces: first ZrCp(NMe₂)₃ binds at X–H and loses NMe₂ as HNMe₂; then the grafted group loses NMe₂ as HNMe₂ to another X–H; and in this step the grafted group loses NMe₂ as HNMe₂ to another X–H", "what_changes": "the surface", "about": "These values are gathered from the members' own records, and the series may have further members that aren't given here. A pair of members is compared in the methods that have both. The methods disagree on it if two put it in opposite orders, each by more than any stated margin, and it's otherwise too close to tell if one is within that margin. Signs are counted likewise. A percentage is null where the mean size is within the margin. Agreement between methods doesn't show that they're right.", "quantities": [{"quantity": "Zr 3d5/2 binding energy from the clean face's vacuum level, in eV", "methods_and_checks": ["Plane-wave PAW DFT in VASP 6.6.1, as the difference of total energies with and without a core hole, corrected on a surface for the hole's periodic images. Each functional takes the same structure, which r²SCAN+rVV10 in our DFT code relaxed, mostly from a learned potential's proposal. Each element's binding energies are tied to one measured line, so the functionals' agreement on their size shows little, and it's their changes between members that test them. The runs have a frozen core, and on our test molecules r²SCAN's 2p shifts of Al, Si, P and S were on average 6 to 7% larger than all-electron PySCF's, by up to 0.6 eV, and some metals' were off by as large a share or more. A small shift whose initial- and final-state parts nearly cancel can be off by a larger one. A member with unlike atoms of an element gives the sort that its note names. Unless the quantity names an element, that atom can be of another element from one member to the next, as the one that binds comes first. Outside metals each face has its own zero, its vacuum level, so a change of binding energy between faces includes that of their potentials, and spectra wouldn't show it as it stands. Members can differ in their site and coverage, and their own records have the known errors."], "members": [{"member": "amorphous SiO₂ with 4.1 OH per nm²", "note": "3d5/2 of Zr in C5H5Zr, bonded to 5 C, and to 3 O of the surface; its sort is unchecked against measurements", "r²SCAN": 187.89, "HSE06": 187.87, "PBEsol": 187.59}, {"member": "hydroxylated monoclinic ZrO₂(-111), with 4.5 bridging OH per nm²", "note": "3d5/2 of Zr in C5H5Zr, bonded to 5 C, and to 3 O of the surface; its sort is unchecked against measurements", "r²SCAN": 185.87, "HSE06": 185.84, "PBEsol": 185.6}], "agreement": {"margin": 0.1, "all methods": {"on_each_member's_sign": {"agree": 2, "disagree": 0}, "on_each_pair's_order": {"agree": 1, "disagree": 0}}, "HSE06 against r²SCAN": {"on_each_member's_sign": {"agree": 2, "disagree": 0}, "on_each_pair's_order": {"agree": 1, "disagree": 0}, "mean_difference": -0.025, "mean_absolute_difference_as_percent_of_the_mean_size": 0.0, "mean_absolute_difference_in_changes_between_members_as_percent_of_their_mean_size": 0.5}, "PBEsol against r²SCAN": {"on_each_member's_sign": {"agree": 2, "disagree": 0}, "on_each_pair's_order": {"agree": 1, "disagree": 0}, "mean_difference": -0.285, "mean_absolute_difference_as_percent_of_the_mean_size": 0.2, "mean_absolute_difference_in_changes_between_members_as_percent_of_their_mean_size": 1.5}}}, {"quantity": "C 1s binding energy from the clean face's vacuum level, in eV", "methods_and_checks": ["Plane-wave PAW DFT in VASP 6.6.1, as the difference of total energies with and without a core hole, corrected on a surface for the hole's periodic images. Each functional takes the same structure, which r²SCAN+rVV10 in our DFT code relaxed, mostly from a learned potential's proposal. Each element's binding energies are tied to one measured line, so the functionals' agreement on their size shows little, and it's their changes between members that test them. The runs have a frozen core, and on our test molecules r²SCAN's 2p shifts of Al, Si, P and S were on average 6 to 7% larger than all-electron PySCF's, by up to 0.6 eV, and some metals' were off by as large a share or more. A small shift whose initial- and final-state parts nearly cancel can be off by a larger one. A member with unlike atoms of an element gives the sort that its note names. Unless the quantity names an element, that atom can be of another element from one member to the next, as the one that binds comes first. Outside metals each face has its own zero, its vacuum level, so a change of binding energy between faces includes that of their potentials, and spectra wouldn't show it as it stands. Members can differ in their site and coverage, and their own records have the known errors."], "members": [{"member": "amorphous SiO₂ with 4.1 OH per nm²", "note": "1s of C in C5H5Zr, bonded to H, 2 C and Zr; its sort is unchecked against measurements", "r²SCAN": 290.54, "HSE06": 290.68, "PBEsol": 290.57}, {"member": "hydroxylated monoclinic ZrO₂(-111), with 4.5 bridging OH per nm²", "note": "1s of C in C5H5Zr, bonded to H, 2 C and Zr; its sort is unchecked against measurements", "r²SCAN": 289.54, "HSE06": 289.69, "PBEsol": 289.58}], "agreement": {"margin": 0.1, "all methods": {"on_each_member's_sign": {"agree": 2, "disagree": 0}, "on_each_pair's_order": {"agree": 1, "disagree": 0}}, "HSE06 against r²SCAN": {"on_each_member's_sign": {"agree": 2, "disagree": 0}, "on_each_pair's_order": {"agree": 1, "disagree": 0}, "mean_difference": 0.145, "mean_absolute_difference_as_percent_of_the_mean_size": 0.0, "mean_absolute_difference_in_changes_between_members_as_percent_of_their_mean_size": 1.0}, "PBEsol against r²SCAN": {"on_each_member's_sign": {"agree": 2, "disagree": 0}, "on_each_pair's_order": {"agree": 1, "disagree": 0}, "mean_difference": 0.035, "mean_absolute_difference_as_percent_of_the_mean_size": 0.0, "mean_absolute_difference_in_changes_between_members_as_percent_of_their_mean_size": 1.0}}}, {"quantity": "shift from the substrate's own line, of a surface atom that the species has changed, in eV", "methods_and_checks": ["Plane-wave PAW DFT in VASP 6.6.1, as the difference of total energies with and without a core hole, corrected on a surface for the hole's periodic images. Each functional takes the same structure, which r²SCAN+rVV10 in our DFT code relaxed, mostly from a learned potential's proposal. Each element's binding energies are tied to one measured line, so the functionals' agreement on their size shows little, and it's their changes between members that test them. The runs have a frozen core, and on our test molecules r²SCAN's 2p shifts of Al, Si, P and S were on average 6 to 7% larger than all-electron PySCF's, by up to 0.6 eV, and some metals' were off by as large a share or more. A small shift whose initial- and final-state parts nearly cancel can be off by a larger one. A member with unlike atoms of an element gives the sort that its note names. Unless the quantity names an element, that atom can be of another element from one member to the next, as the one that binds comes first. Outside metals each face has its own zero, its vacuum level, so a change of binding energy between faces includes that of their potentials, and spectra wouldn't show it as it stands. Members can differ in their site and coverage, and their own records have the known errors."], "members": [{"member": "amorphous SiO₂ with 4.1 OH per nm²", "note": "1s of surface O bonded to Si, and to Zr of the species; its sort is unchecked against measurements", "r²SCAN": -1.27, "HSE06": -1.25, "PBEsol": -1.18}, {"member": "hydroxylated monoclinic ZrO₂(-111), with 4.5 bridging OH per nm²", "note": "1s of surface O bonded to Zr, and to Zr of the species; its sort is unchecked against measurements", "r²SCAN": -0.46, "HSE06": -0.47, "PBEsol": -0.45}], "agreement": {"margin": 0.1, "all methods": {"on_each_member's_sign": {"agree": 2, "disagree": 0}, "on_each_pair's_order": {"agree": 1, "disagree": 0}}, "HSE06 against r²SCAN": {"on_each_member's_sign": {"agree": 2, "disagree": 0}, "on_each_pair's_order": {"agree": 1, "disagree": 0}, "mean_difference": 0.005, "mean_absolute_difference_as_percent_of_the_mean_size": 1.7, "mean_absolute_difference_in_changes_between_members_as_percent_of_their_mean_size": 3.7}, "PBEsol against r²SCAN": {"on_each_member's_sign": {"agree": 2, "disagree": 0}, "on_each_pair's_order": {"agree": 1, "disagree": 0}, "mean_difference": 0.05, "mean_absolute_difference_as_percent_of_the_mean_size": 5.8, "mean_absolute_difference_in_changes_between_members_as_percent_of_their_mean_size": 9.9}}}]}